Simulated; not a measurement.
{"formula": "Zn2InSbO6", "space_group": "C2/c", "property": "Bader charges", "method": {"name": "r²SCAN, with Bader's analysis of the density", "program": "our DFT code", "known_error": "In our tests on over 100 crystals, our DFT code's and VASP's mean charges of an element differed by 0.01 e in the median, and by about 0.3 e at most, in perchlorates, where our DFT code's match a calculation with all the electrons."}, "notes": ["A Bader charge is not an oxidation state: in a salt it's usually smaller, and in an alloy it also counts how the atoms share the space.", "Our own script averages the atoms' charges, and gives any maximum of the density on a bond between two like atoms of a non-metal or metalloid to those atoms.", "The values leave out spin–orbit coupling.", "The remaining notes are on the crystal's structure and ground state.", "The gap of an oxide of Zn, Cd, In or tetravalent Sn in r²SCAN is often half the real one."], "structure": {"cell": {"a": 10.966, "b": 9.045, "c": 5.842, "beta": 112.13}, "sites": [["Zn", "8f", 0.2037, 0.0707, 0.1491], ["In", "4e", 0, 0.4015, 0.25], ["Sb", "4e", 0, 0.7665, 0.25], ["O", "8f", 0.0919, 0.2457, 0.1104], ["O", "8f", 0.1054, 0.4092, 0.6771], ["O", "8f", 0.1405, 0.0907, 0.7842]], "relaxed_in": "r²SCAN", "starting_structure": "a calculated one from the Alexandria database"}, "values": {"mean_charges_e": {"Zn": 1.34, "In": 1.98, "Sb": 3.02, "O": -1.28}, "mean_basin_volumes_Å3": {"Zn": 11.5, "In": 12.6, "Sb": 9.4, "O": 14.8}}, "ground_state": {"method": "r²SCAN", "program": "our DFT code", "energy_above_hull_meV_per_atom": 91, "magnetic_order": "none"}, "run_times": {"this_property": ["Our DFT code, r²SCAN single point with Bader charges (20 atoms, 144 k-points): 14 s on 16 vCPUs (AMD EPYC)."]}}